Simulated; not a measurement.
{"material": "amorphous Al₀.₅Hf₀.₅O₁.₀₇N₀.₄₆ on Si", "family": "amorphous insulators on silicon, germanium and other cubic channels", "design": {"channel": "Si", "host": "Hf", "guest": "Al", "share": 0.5, "nitrogen": 0.3}, "what": "one periodic stack of amorphous Al₀.₅Hf₀.₅O₁.₀₇N₀.₄₆ and Si(001), with two interfaces", "formula": "Al25Hf25N27O63Si88", "method": "A stack is periodic, with two abrupt interfaces on Si(001), and has no native oxide, interlayer, hydrogen or fixed charge. The insulator has just enough extra anions to take the electrons of the faces' cut bonds. The insulator was melted and quenched between the faces by the learned potential PET-MAD, with every mass set to 25 u, under restraints that keep the channel whole, its back bonds free of anions, the anions apart and the film unpolarised. Then r²SCAN relaxed it for up to about eight steps at one k-point, with the channel's inner planes held, and lined up the two sides by the potentials at their atoms. The insulator's edges are medians over 6 cells of the glass alone, which PET-MAD quenched and r²SCAN relaxed. They are from PBE0 with 1/ε∞ of exact exchange, in one snapshot of PET-MAD's zero-point and 300 K vibrations. The channel's edges are HSE06's at r²SCAN's lattice, with the valence edge raised as spin–orbit coupling raises r²SCAN's. The code is our DFT code, but for the channel's lattice and spin–orbit shift and the glass's ε∞, which are VASP's.", "check_against_measurements": {"summary": "This method failed its check, against internal photoemission from one group on 12 channels and photoemission from seven groups on silicon. Between channels, a change in the insulator's conduction edge over the channel's valence edge was 0.68 eV off (root mean square), where 0.5 was allowed and predicting no change gives 0.70. A change of insulator was 0.69 eV off for electrons, against 0.64, and 0.87 for holes, against 0.92. Without silica, both were about twice as far off as predicting no change. Against internal photoemission, the conduction edges of insulators other than silica lay 0.5 eV too low on silicon, on average, and 0.5 eV too high on germanium. Barriers for holes were 0.7 eV too high on average, and Al₂O₃'s and HfO₂'s on silicon 0.9 to 2.3 eV too high. Nine of the alloy channels weren't compared, SiGe among them. The channel's gap, which the barrier for electrons subtracts, is unchecked, as are the density, the permittivity and the bonds.", "properties": {}}, "caveats": ["The potential feels no long-range field, and it sets where the ions near the interface end up, and so the interface's dipole. Melting eight pairs again in r²SCAN moved their mean barriers by up to 0.7 eV, and the standard errors leave that out.", "A stack has a gap if r²SCAN gives it over 0.3 eV at its one k-point. The others are averaged in, and the mean is unsound if they are the majority.", "By our own rule, a cell is partly crystallised if its cations' strongest Bragg peak is over half a perfect crystal's. Glassy ones have 0.15 to 0.4 of it, and some lie between.", "The hybrid's gaps of these glasses can miss those of real films by about 2 eV either way. Silica's is 9.9 eV against a measured 8.9 (Afanas'ev and Stesmans, 2000)."], "against_photoemission": "This very pair wasn't compared. In the check's Al₂Hf₂O₇ on Si, the insulator's conduction edge over the channel's valence edge is 0.76 eV below one group's measured value, and the barrier for holes is 1.77 eV above one group's measured value. Nitrogen moves the valence edge, and this design may miss by another amount.", "this_stack": {"electron_barrier_ev": 0.776, "hole_barrier_ev": 2.879, "r2scan_gap_at_one_k_point_ev": 0.847}, "mean_of_all_stacks": {"electron_barrier_ev": 1.08, "hole_barrier_ev": 2.577, "percent_with_a_gap": 100.0}, "partly_crystallised": false, "strongest_bragg_peak_of_the_cations": 0.207, "mean_atom_of_the_channel_faces": {"bonds_to_insulator_anions": 2.0, "bonds_to_insulator_cations": 0.25, "bonds_along_the_face": 0.0, "share_with_under_four_bonds": 0.0}, "largest_force_left_ev_angstrom": 0.049, "quench_ps": 13.8, "structure_from_learned_potential": {"lattice_angstrom": [[10.88, 0.0, 0.0], [0.0, 10.88, 0.0], [0.0, 0.0, 30.816]], "sites_fractional": [["Si", 0.0032, 0.0053, 0.4372], ["Si", 0.2003, 0.2146, 0.4529], ["Si", 0.9749, 0.4582, 0.4398], ["Si", 0.2539, 0.759, 0.4381], ["Si", 0.4502, 0.9617, 0.4583], ["Si", 0.7436, 0.2657, 0.4439], ["Si", 0.5235, 0.5174, 0.4394], ["Si", 0.7143, 0.7181, 0.44], ["Si", 0.1217, 0.3556, 0.3986], ["Si", 0.3629, 0.1175, 0.4085], ["Si", 0.1227, 0.8741, 0.3938], ["Si", 0.3784, 0.6262, 0.396], ["Si", 0.6153, 0.3695, 0.3954], ["Si", 0.8632, 0.1271, 0.3988], ["Si", 0.6062, 0.8768, 0.4042], ["Si", 0.8718, 0.6193, 0.3978], ["Si", 0.9927, 0.2442, 0.3526], ["Si", 0.2507, 0.0043, 0.3545], ["Si", 0.9969, 0.7451, 0.3531], ["Si", 0.2477, 0.4951, 0.3554], ["Si", 0.4881, 0.2389, 0.3564], ["Si", 0.7411, 0.9948, 0.3563], ["Si", 0.4995, 0.7526, 0.353], ["Si", 0.7462, 0.4951, 0.353], ["Si", 0.125, 0.125, 0.3089], ["Si", 0.375, 0.375, 0.3089], ["Si", 0.125, 0.625, 0.3089], ["Si", 0.375, 0.875, 0.3089], ["Si", 0.625, 0.125, 0.3089], ["Si", 0.875, 0.375, 0.3089], ["Si", 0.625, 0.625, 0.3089], ["Si", 0.875, 0.875, 0.3089], ["Si", 0.0, 0.0, 0.2648], ["Si", 0.25, 0.25, 0.2648], ["Si", 0.0, 0.5, 0.2648], ["Si", 0.25, 0.75, 0.2648], ["Si", 0.5, 0.0, 0.2648], ["Si", 0.75, 0.25, 0.2648], ["Si", 0.5, 0.5, 0.2648], ["Si", 0.75, 0.75, 0.2648], ["Si", 0.125, 0.375, 0.2207], ["Si", 0.375, 0.125, 0.2207], ["Si", 0.125, 0.875, 0.2207], ["Si", 0.375, 0.625, 0.2207], ["Si", 0.625, 0.375, 0.2207], ["Si", 0.875, 0.125, 0.2207], ["Si", 0.625, 0.875, 0.2207], ["Si", 0.875, 0.625, 0.2207], ["Si", 0.0, 0.25, 0.1765], ["Si", 0.25, 0.0, 0.1765], ["Si", 0.0, 0.75, 0.1765], ["Si", 0.25, 0.5, 0.1765], ["Si", 0.5, 0.25, 0.1765], ["Si", 0.75, 0.0, 0.1765], ["Si", 0.5, 0.75, 0.1765], ["Si", 0.75, 0.5, 0.1765], ["Si", 0.125, 0.125, 0.1324], ["Si", 0.375, 0.375, 0.1324], ["Si", 0.125, 0.625, 0.1324], ["Si", 0.375, 0.875, 0.1324], ["Si", 0.625, 0.125, 0.1324], ["Si", 0.875, 0.375, 0.1324], ["Si", 0.625, 0.625, 0.1324], ["Si", 0.875, 0.875, 0.1324], ["Si", 0.0032, 0.0029, 0.0868], ["Si", 0.2431, 0.2549, 0.0888], ["Si", 0.9965, 0.5073, 0.0901], ["Si", 0.2521, 0.7474, 0.087], ["Si", 0.4946, 0.0091, 0.09], ["Si", 0.7514, 0.2505, 0.0856], ["Si", 0.5041, 0.5041, 0.0856], ["Si", 0.7473, 0.7531, 0.0882], ["Si", 0.1263, 0.3933, 0.0465], ["Si", 0.3701, 0.133, 0.0453], ["Si", 0.1254, 0.8706, 0.0432], ["Si", 0.3912, 0.6426, 0.0397], ["Si", 0.6332, 0.3819, 0.0397], ["Si", 0.8907, 0.1377, 0.0406], ["Si", 0.6318, 0.8987, 0.0483], ["Si", 0.8826, 0.6357, 0.0451], ["Si", 0.9968, 0.2933, 0.9969], ["Si", 0.2726, 0.9781, 0.004], ["Si", 0.975, 0.7823, 0.9957], ["Si", 0.2666, 0.5025, 0.0022], ["Si", 0.4649, 0.2865, 0.0029], ["Si", 0.7722, 0.9989, 0.0013], ["Si", 0.5134, 0.7937, 0.9984], ["Si", 0.7939, 0.4887, 0.9992], ["O", 0.5352, 0.0489, 0.7285], ["Al", 0.8468, 0.9998, 0.8564], ["O", 0.6125, 0.2845, 0.7646], ["O", 0.9635, 0.0228, 0.8933], ["Al", 0.1162, 0.398, 0.5259], ["Hf", 0.3604, 0.2072, 0.8416], ["Al", 0.3327, 0.0897, 0.6125], ["N", 0.7197, 0.993, 0.5569], ["N", 0.9594, 0.1805, 0.7415], ["Hf", 0.1247, 0.8722, 0.5964], ["O", 0.6042, 0.4867, 0.8192], ["Hf", 0.9754, 0.2554, 0.8145], ["O", 0.7769, 0.4698, 0.5509], ["O", 0.621, 0.976, 0.8195], ["N", 0.7712, 0.7633, 0.5962], ["N", 0.0085, 0.5002, 0.4929], ["Al", 0.6034, 0.1059, 0.6802], ["Hf", 0.4393, 0.3323, 0.6219], ["O", 0.7532, 0.8916, 0.887], ["Al", 0.6593, 0.8967, 0.6003], ["Hf", 0.2737, 0.7134, 0.7567], ["Al", 0.3845, 0.7174, 0.851], ["O", 0.7883, 0.6275, 0.88], ["O", 0.1999, 0.7674, 0.5471], ["O", 0.6143, 0.719, 0.6737], ["Al", 0.3802, 0.5043, 0.5251], ["Al", 0.1657, 0.3721, 0.624], ["Al", 0.163, 0.4143, 0.7296], ["N", 0.8473, 0.8713, 0.9843], ["N", 0.9904, 0.7205, 0.945], ["N", 0.3069, 0.4779, 0.6281], ["O", 0.3923, 0.3386, 0.7917], ["Hf", 0.1477, 0.3945, 0.9112], ["Hf", 0.1976, 0.6087, 0.6665], ["Al", 0.1272, 0.1537, 0.7439], ["N", 0.2077, 0.0077, 0.9553], ["O", 0.0695, 0.4052, 0.7792], ["O", 0.3618, 0.3903, 0.9899], ["N", 0.3711, 0.0837, 0.7885], ["Al", 0.6893, 0.6402, 0.6312], ["O", 0.3607, 0.8438, 0.8115], ["O", 0.8429, 0.5622, 0.6373], ["O", 0.8906, 0.285, 0.6436], ["N", 0.5297, 0.268, 0.6814], ["Hf", 0.687, 0.3067, 0.8263], ["O", 0.1477, 0.6902, 0.4653], ["O", 0.2372, 0.262, 0.7264], ["Hf", 0.8279, 0.566, 0.4994], ["Hf", 0.4545, 0.8569, 0.6608], ["Al", 0.5624, 0.6832, 0.726], ["O", 0.3684, 0.6047, 0.8095], ["O", 0.5054, 0.8418, 0.5935], ["O", 0.792, 0.3891, 0.7063], ["O", 0.0877, 0.9612, 0.6507], ["O", 0.6792, 0.2781, 0.5811], ["Hf", 0.4253, 0.2094, 0.7427], ["Al", 0.1168, 0.6448, 0.5178], ["N", 0.2725, 0.7524, 0.8956], ["Al", 0.4191, 0.6006, 0.6069], ["O", 0.2759, 0.9712, 0.5786], ["Hf", 0.2217, 0.9774, 0.8066], ["O", 0.0965, 0.2538, 0.9569], ["O", 0.0433, 0.2673, 0.8761], ["N", 0.422, 0.789, 0.7249], ["O", 0.6059, 0.7693, 0.9577], ["Al", 0.0839, 0.9051, 0.7023], ["O", 0.5469, 0.5157, 0.735], ["O", 0.545, 0.7443, 0.8615], ["N", 0.8988, 0.3944, 0.9706], ["O", 0.4918, 0.2278, 0.955], ["O", 0.5116, 0.9921, 0.9023], ["N", 0.0514, 0.3786, 0.5808], ["Hf", 0.7851, 0.7514, 0.9338], ["O", 0.7886, 0.7544, 0.4874], ["N", 0.6493, 0.5884, 0.4637], ["O", 0.9244, 0.9602, 0.4825], ["O", 0.7534, 0.117, 0.7037], ["O", 0.8987, 0.9265, 0.8098], ["N", 0.483, 0.0009, 0.5107], ["O", 0.4692, 0.3946, 0.5565], ["N", 0.253, 0.0513, 0.8696], ["O", 0.0027, 0.9552, 0.5591], ["Al", 0.8584, 0.2355, 0.6969], ["N", 0.3539, 0.8387, 0.4708], ["O", 0.3386, 0.72, 0.6378], ["Hf", 0.5085, 0.9145, 0.7733], ["O", 0.3941, 0.8873, 0.9826], ["O", 0.0623, 0.7053, 0.6248], ["O", 0.2012, 0.5386, 0.9544], ["N", 0.104, 0.096, 0.4675], ["N", 0.0557, 0.5364, 0.8822], ["O", 0.1301, 0.1521, 0.8028], ["O", 0.1541, 0.7602, 0.7065], ["Al", 0.627, 0.3773, 0.7158], ["Hf", 0.8416, 0.8679, 0.5363], ["Hf", 0.1084, 0.1061, 0.9108], ["N", 0.2607, 0.549, 0.7284], ["O", 0.1672, 0.9996, 0.7392], ["Hf", 0.8366, 0.0437, 0.7598], ["O", 0.7473, 0.5618, 0.9545], ["O", 0.208, 0.2909, 0.4985], ["O", 0.7175, 0.3138, 0.8975], ["Hf", 0.3789, 0.841, 0.5393], ["N", 0.0786, 0.4431, 0.6763], ["O", 0.957, 0.681, 0.5443], ["Al", 0.9645, 0.8039, 0.7804], ["O", 0.1263, 0.8034, 0.7934], ["O", 0.2904, 0.3348, 0.8815], ["N", 0.8565, 0.4085, 0.8332], ["O", 0.538, 0.2162, 0.8565], ["Hf", 0.9881, 0.5326, 0.819], ["O", 0.2213, 0.5206, 0.5321], ["N", 0.5744, 0.5233, 0.6171], ["Al", 0.0104, 0.0702, 0.5158], ["Al", 0.1304, 0.6652, 0.9171], ["Al", 0.9172, 0.6713, 0.6014], ["Hf", 0.7061, 0.6482, 0.8182], ["Hf", 0.8772, 0.3083, 0.5765], ["O", 0.4216, 0.6474, 0.5507], ["O", 0.4308, 0.4624, 0.4751], ["O", 0.4681, 0.1583, 0.5915], ["Hf", 0.6003, 0.1271, 0.5394], ["O", 0.3645, 0.0111, 0.6608], ["O", 0.6756, 0.2125, 0.4871], ["O", 0.6173, 0.9718, 0.6494], ["O", 0.843, 0.3809, 0.4578], ["O", 0.9395, 0.898, 0.7318], ["Al", 0.9119, 0.4418, 0.6659], ["N", 0.8156, 0.1486, 0.8213], ["Hf", 0.3312, 0.9245, 0.9148], ["N", 0.8857, 0.6638, 0.7932], ["O", 0.2667, 0.2376, 0.6252], ["O", 0.7128, 0.0759, 0.9601], ["Al", 0.4629, 0.4871, 0.7873], ["Hf", 0.6102, 0.1599, 0.9175], ["Al", 0.6262, 0.4298, 0.5703], ["O", 0.9242, 0.1882, 0.5355], ["Hf", 0.8392, 0.4575, 0.9059], ["Al", 0.5997, 0.8954, 0.8677], ["N", 0.6305, 0.7594, 0.7732]]}, "structure_after_r2scan": {"lattice_angstrom": [[10.88, 0.0, 0.0], [0.0, 10.88, 0.0], [0.0, 0.0, 30.816]], "sites_fractional": [["Si", 0.0066, 0.0046, 0.4352], ["Si", 0.2041, 0.2142, 0.4508], ["Si", 0.9783, 0.4561, 0.4382], ["Si", 0.2576, 0.7579, 0.4373], ["Si", 0.4568, 0.9582, 0.4561], ["Si", 0.7492, 0.2622, 0.4421], ["Si", 0.5279, 0.5148, 0.4377], ["Si", 0.7194, 0.7164, 0.4386], ["Si", 0.1251, 0.356, 0.3972], ["Si", 0.3663, 0.1161, 0.4086], ["Si", 0.1258, 0.8723, 0.3933], ["Si", 0.381, 0.625, 0.3959], ["Si", 0.6183, 0.3659, 0.3946], ["Si", 0.866, 0.1244, 0.3975], ["Si", 0.6096, 0.875, 0.4036], ["Si", 0.8752, 0.6186, 0.3971], ["Si", 0.9939, 0.2445, 0.3519], ["Si", 0.2514, 0.0048, 0.354], ["Si", 0.9985, 0.7457, 0.3524], ["Si", 0.2498, 0.4963, 0.3546], ["Si", 0.4889, 0.238, 0.3555], ["Si", 0.7416, 0.9942, 0.3553], ["Si", 0.4997, 0.7522, 0.3525], ["Si", 0.7471, 0.4948, 0.3525], ["Si", 0.125, 0.125, 0.3089], ["Si", 0.375, 0.375, 0.3089], ["Si", 0.125, 0.625, 0.3089], ["Si", 0.375, 0.875, 0.3089], ["Si", 0.625, 0.125, 0.3089], ["Si", 0.875, 0.375, 0.3089], ["Si", 0.625, 0.625, 0.3089], ["Si", 0.875, 0.875, 0.3089], ["Si", 0.0, 0.0, 0.2648], ["Si", 0.25, 0.25, 0.2648], ["Si", 0.0, 0.5, 0.2648], ["Si", 0.25, 0.75, 0.2648], ["Si", 0.5, 0.0, 0.2648], ["Si", 0.75, 0.25, 0.2648], ["Si", 0.5, 0.5, 0.2648], ["Si", 0.75, 0.75, 0.2648], ["Si", 0.125, 0.375, 0.2207], ["Si", 0.375, 0.125, 0.2207], ["Si", 0.125, 0.875, 0.2207], ["Si", 0.375, 0.625, 0.2207], ["Si", 0.625, 0.375, 0.2207], ["Si", 0.875, 0.125, 0.2207], ["Si", 0.625, 0.875, 0.2207], ["Si", 0.875, 0.625, 0.2207], ["Si", 0.0, 0.25, 0.1765], ["Si", 0.25, 0.0, 0.1765], ["Si", 0.0, 0.75, 0.1765], ["Si", 0.25, 0.5, 0.1765], ["Si", 0.5, 0.25, 0.1765], ["Si", 0.75, 0.0, 0.1765], ["Si", 0.5, 0.75, 0.1765], ["Si", 0.75, 0.5, 0.1765], ["Si", 0.125, 0.125, 0.1324], ["Si", 0.375, 0.375, 0.1324], ["Si", 0.125, 0.625, 0.1324], ["Si", 0.375, 0.875, 0.1324], ["Si", 0.625, 0.125, 0.1324], ["Si", 0.875, 0.375, 0.1324], ["Si", 0.625, 0.625, 0.1324], ["Si", 0.875, 0.875, 0.1324], ["Si", 0.0049, 0.0008, 0.0868], ["Si", 0.2455, 0.252, 0.0884], ["Si", 0.9984, 0.5047, 0.0896], ["Si", 0.2543, 0.7453, 0.087], ["Si", 0.4965, 0.0065, 0.0895], ["Si", 0.753, 0.2485, 0.0856], ["Si", 0.5054, 0.5018, 0.0856], ["Si", 0.749, 0.7509, 0.0881], ["Si", 0.1279, 0.389, 0.0457], ["Si", 0.3711, 0.1285, 0.044], ["Si", 0.1265, 0.8667, 0.0431], ["Si", 0.3929, 0.6386, 0.0393], ["Si", 0.6337, 0.3785, 0.0393], ["Si", 0.8921, 0.134, 0.0402], ["Si", 0.6337, 0.8956, 0.0475], ["Si", 0.8826, 0.6318, 0.0441], ["Si", 0.9996, 0.2872, 0.9964], ["Si", 0.273, 0.9725, 0.0029], ["Si", 0.9775, 0.7753, 0.9951], ["Si", 0.2704, 0.4965, 0.0018], ["Si", 0.4673, 0.2821, 0.0023], ["Si", 0.7759, 0.9929, 0.0006], ["Si", 0.5158, 0.7893, 0.9983], ["Si", 0.7943, 0.4826, 0.9981], ["O", 0.5479, 0.0406, 0.7284], ["Al", 0.8458, 0.987, 0.8522], ["O", 0.62, 0.2783, 0.7635], ["O", 0.9715, 0.0117, 0.8857], ["Al", 0.1222, 0.3953, 0.5242], ["Hf", 0.3677, 0.2003, 0.8414], ["Al", 0.3423, 0.0836, 0.612], ["N", 0.7287, 0.9866, 0.5552], ["N", 0.9713, 0.1716, 0.739], ["Hf", 0.1341, 0.8679, 0.5946], ["O", 0.6156, 0.4782, 0.818], ["Hf", 0.9835, 0.2458, 0.8134], ["O", 0.783, 0.4667, 0.5486], ["O", 0.6277, 0.9659, 0.8212], ["N", 0.7822, 0.7581, 0.595], ["N", 0.0137, 0.4958, 0.4913], ["Al", 0.6125, 0.0982, 0.6794], ["Hf", 0.4495, 0.3255, 0.6204], ["O", 0.7585, 0.8803, 0.886], ["Al", 0.6702, 0.8905, 0.5991], ["Hf", 0.2836, 0.7067, 0.7552], ["Al", 0.3894, 0.7076, 0.85], ["O", 0.7975, 0.6209, 0.8785], ["O", 0.2103, 0.7626, 0.5458], ["O", 0.6256, 0.7127, 0.673], ["Al", 0.3871, 0.4985, 0.5237], ["Al", 0.1744, 0.3661, 0.6224], ["Al", 0.173, 0.407, 0.7284], ["N", 0.8518, 0.8663, 0.9828], ["N", 0.9922, 0.7122, 0.9442], ["N", 0.3159, 0.4717, 0.6257], ["O", 0.401, 0.3304, 0.7911], ["Hf", 0.1555, 0.3838, 0.9117], ["Hf", 0.2079, 0.6013, 0.6647], ["Al", 0.1389, 0.1462, 0.743], ["N", 0.2083, 0.9962, 0.9533], ["O", 0.0783, 0.3978, 0.7777], ["O", 0.3627, 0.3833, 0.9872], ["N", 0.3798, 0.0752, 0.7878], ["Al", 0.6996, 0.6347, 0.6301], ["O", 0.367, 0.8346, 0.8102], ["O", 0.853, 0.5558, 0.6358], ["O", 0.9018, 0.2795, 0.6419], ["N", 0.5394, 0.2606, 0.6801], ["Hf", 0.6953, 0.2974, 0.8258], ["O", 0.1499, 0.6905, 0.4643], ["O", 0.2479, 0.2554, 0.7255], ["Hf", 0.8341, 0.5638, 0.4978], ["Hf", 0.4663, 0.85, 0.66], ["Al", 0.5735, 0.6765, 0.7254], ["O", 0.3785, 0.596, 0.8078], ["O", 0.5167, 0.8347, 0.5922], ["O", 0.8021, 0.3812, 0.7047], ["O", 0.1006, 0.9562, 0.649], ["O", 0.6879, 0.2744, 0.5805], ["Hf", 0.4359, 0.2009, 0.7425], ["Al", 0.1238, 0.6417, 0.5166], ["N", 0.2729, 0.7437, 0.8934], ["Al", 0.4293, 0.5947, 0.6053], ["O", 0.2865, 0.9652, 0.5779], ["Hf", 0.2289, 0.9687, 0.8065], ["O", 0.096, 0.2438, 0.9557], ["O", 0.0519, 0.259, 0.8748], ["N", 0.4343, 0.7822, 0.7243], ["O", 0.6058, 0.7642, 0.9567], ["Al", 0.0978, 0.899, 0.7007], ["O", 0.5563, 0.5086, 0.7341], ["O", 0.548, 0.7368, 0.8612], ["N", 0.9002, 0.3876, 0.9704], ["O", 0.5004, 0.225, 0.9544], ["O", 0.5128, 0.9869, 0.9022], ["N", 0.0587, 0.3771, 0.5794], ["Hf", 0.7888, 0.743, 0.9338], ["O", 0.7931, 0.7516, 0.4863], ["N", 0.6532, 0.5876, 0.4614], ["O", 0.9288, 0.9582, 0.4806], ["O", 0.7644, 0.1096, 0.7011], ["O", 0.8989, 0.9134, 0.8058], ["N", 0.4932, 0.9956, 0.5086], ["O", 0.4779, 0.3896, 0.5548], ["N", 0.2591, 0.0445, 0.8688], ["O", 0.0142, 0.9522, 0.5567], ["Al", 0.8692, 0.2283, 0.6948], ["N", 0.359, 0.8374, 0.4695], ["O", 0.3506, 0.7129, 0.6365], ["Hf", 0.5174, 0.9078, 0.7739], ["O", 0.3949, 0.8814, 0.9818], ["O", 0.0724, 0.6993, 0.6229], ["O", 0.2054, 0.5322, 0.9536], ["N", 0.1062, 0.0965, 0.4647], ["N", 0.0561, 0.5216, 0.8829], ["O", 0.1404, 0.1445, 0.8015], ["O", 0.1698, 0.7551, 0.7039], ["Al", 0.637, 0.37, 0.7147], ["Hf", 0.8515, 0.863, 0.5347], ["Hf", 0.1092, 0.095, 0.909], ["N", 0.2693, 0.5428, 0.7267], ["O", 0.179, 0.9924, 0.7383], ["Hf", 0.8497, 0.035, 0.7558], ["O", 0.7497, 0.5533, 0.9525], ["O", 0.2139, 0.2881, 0.4969], ["O", 0.7277, 0.3045, 0.8959], ["Hf", 0.3883, 0.8353, 0.5379], ["N", 0.0896, 0.4359, 0.6746], ["O", 0.9659, 0.6782, 0.5429], ["Al", 0.9714, 0.7934, 0.7777], ["O", 0.133, 0.7939, 0.791], ["O", 0.2966, 0.3293, 0.8801], ["N", 0.8656, 0.3988, 0.8311], ["O", 0.5456, 0.2084, 0.8555], ["Hf", 0.9966, 0.5227, 0.8179], ["O", 0.2281, 0.5175, 0.5302], ["N", 0.5838, 0.5182, 0.6157], ["Al", 0.0168, 0.0675, 0.5139], ["Al", 0.1311, 0.6549, 0.9169], ["Al", 0.9271, 0.6653, 0.6], ["Hf", 0.7158, 0.6412, 0.8174], ["Hf", 0.8858, 0.3053, 0.5753], ["O", 0.4309, 0.6411, 0.5489], ["O", 0.435, 0.459, 0.4732], ["O", 0.4765, 0.1524, 0.5899], ["Hf", 0.6079, 0.1202, 0.5377], ["O", 0.3787, 0.0064, 0.66], ["O", 0.6826, 0.2086, 0.4857], ["O", 0.6276, 0.9648, 0.6483], ["O", 0.8477, 0.3779, 0.4557], ["O", 0.9521, 0.8875, 0.7287], ["Al", 0.9226, 0.436, 0.6647], ["N", 0.8237, 0.1395, 0.8169], ["Hf", 0.3348, 0.9138, 0.9142], ["N", 0.8934, 0.6516, 0.7906], ["O", 0.2756, 0.2318, 0.6229], ["O", 0.7198, 0.0684, 0.9584], ["Al", 0.4739, 0.4779, 0.7867], ["Hf", 0.617, 0.1548, 0.9172], ["Al", 0.6346, 0.4247, 0.569], ["O", 0.9318, 0.186, 0.5342], ["Hf", 0.8492, 0.4515, 0.9053], ["Al", 0.6029, 0.8866, 0.8697], ["N", 0.6407, 0.7522, 0.7727]]}, "definitions": "The barrier for holes is the channel's valence edge less the insulator's, and that for electrons is the insulator's conduction edge less the channel's. By our own rule, the glass's valence edge passes over one filled level for every 20 anions, which in oxides usually puts it 0.2 to 0.7 eV under the highest, and with nitrogen can put it further. Its conduction edge passes over up to as many empty levels that are spread over fewer than ten atoms.", "run_times": ["r²SCAN and HSE06 on the channel's crystal in our DFT code (8 atoms): 26 s on 16 vCPUs (Intel Xeon).", "melt, quench and vibrations of the glass with PET-MAD, 6 runs (111 atoms): 2,237 to 5,123 s each on 4 vCPUs (AMD EPYC).", "r²SCAN relaxation of the glass in our DFT code, 6 runs (111 atoms): 168 to 415 s each on 16 vCPUs (AMD EPYC, Intel Xeon).", "levels of the glass in our DFT code, once with HSE06 and twice with dielectric-dependent PBE0, 6 runs (111 atoms): 306 to 1,129 s each on 16 vCPUs (AMD EPYC, Intel Xeon).", "melt and quench of the insulator on the channel with PET-MAD, 10 runs (228 atoms): 511 to 2,838 s each on 16 vCPUs (AMD EPYC, Intel Xeon).", "r²SCAN relaxation of the stack in our DFT code, 10 runs (228 atoms): 135 to 395 s each on 16 vCPUs (AMD EPYC, Intel Xeon)."]}